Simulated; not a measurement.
{"formula": "Gd2YMg3Rh2Pd", "space_group": "Amm2", "property": "orbital make-up of the electronic states", "method": {"name": "r²SCAN, with Löwdin's projections of the states", "program": "our DFT code", "known_error": "In our tests on 61 crystals, our DFT code and VASP agreed within 0.05 eV on a centre and 1 point on a share nine times in ten, but another choice of orbitals often changes a share by 10 to 60% of itself, and typically moves a centre by 0.1 eV, or by 0.3 for an early metal's d and 0.7 for a metal's p."}, "notes": ["Our DFT code projects the states on free atoms' orbitals, made orthogonal by Löwdin's method, and our own script averages over energy, so counts and shares are approximate.", "A shell's centre is the mean energy of the middle 80% of its filled states, over all its element's atoms, and its marks are the means around their 10% and 90% points. Its count includes its share of the bonds, so a formally empty shell has one too.", "r²SCAN puts Gd's filled 4f states about 3 eV too high, and its empty ones too low.", "Energies are from the Fermi level, and states are counted down to −12 eV, or −17 for Gd 5d and Y 4d. A shell may have gaps between its marks, so its centre is a mean and needn't be a level. Weight in a distant band can pull a mark far out, and the centre too.", "Densities of states are of both spins, and are converged to about 5%, except beside narrow peaks and in dips. Those at the Fermi level are averaged over about 0.1 eV, so beside a steep edge they take in its tail.", "The rest of the states lies in shells that aren't named, such as most elements' outer s, or in no orbital, as between the atoms. Most metals' empty p shells aren't projected on, so their neighbours' counts and shares take in part of that weight.", "The d shells of Gd and Y are wide enough to take in part of the neighbours' states, so their weight in the filled states and at the Fermi level can be too high.", "These states are calculated without spin–orbit coupling, which would split Gd 4f.", "The remaining notes are on the crystal's structure and ground state.", "r²SCAN can choose the wrong magnetic order in a metal."], "caution": "The crystal's structure or ground state is in some doubt; see the notes after the results.", "structure": {"cell": {"a": 4.026, "b": 12.783, "c": 7.369}, "sites": [["Gd", "4d", 0, 0.2089, 0], ["Y", "2a", 0, 0, 0.374], ["Mg", "2b", 0.5, 0, 0.0377], ["Mg", "4e", 0.5, 0.1216, 0.6674], ["Rh", "4e", 0.5, 0.1673, 0.291], ["Pd", "2a", 0, 0, 0.7907]], "relaxed_in": "r²SCAN", "starting_structure": "a calculated one from the Open Quantum Materials Database"}, "values": {"filled_shells": {"Gd 5d": {"electrons_per_atom": 2.3, "centre_eV": -2.21, "lower_mark_eV": -3.9, "upper_mark_eV": -0.4}, "Gd 4f": {"electrons_per_atom": 7.1, "centre_eV": -5.34, "lower_mark_eV": -5.4, "upper_mark_eV": -5.3}, "Y 4d": {"electrons_per_atom": 2.1, "centre_eV": -2.15, "lower_mark_eV": -3.9, "upper_mark_eV": -0.3}, "Rh 4d": {"electrons_per_atom": 8.6, "centre_eV": -2.34, "lower_mark_eV": -3.1, "upper_mark_eV": -1.5}, "Pd 4d": {"electrons_per_atom": 9.6, "centre_eV": -3.56, "lower_mark_eV": -4.3, "upper_mark_eV": -2.7}}, "states_at_the_fermi_level_per_eV_per_atom": 0.67, "mean_states_per_eV_per_atom_in_ranges_from_the_fermi_level": {"−1.5 to 0 eV": 0.45, "−0.3 to 0 eV": 0.53, "0 to 0.3 eV": 0.75, "0 to 1.5 eV": 0.7}, "shares_at_the_fermi_level_percent": {"Gd 5d": 34, "Y 4d": 16, "Rh 4d": 12, "Pd 4d": 2, "Gd 4f": 2, "the rest": 35}, "states_at_the_fermi_level_per_eV_per_atom_of_its_element": {"Gd 5d": 1.02, "Gd 4f": 0.046, "Y 4d": 0.99, "Rh 4d": 0.36, "Pd 4d": 0.12}}, "ground_state": {"method": "r²SCAN", "program": "our DFT code", "energy_above_hull_meV_per_atom": 0, "magnetic_order": "antiferromagnetic", "kind_of_order_is_decided_in_this_method": false}, "notes_on_the_results": {"notes": ["Within 1.5 eV of the Fermi level the density of states, per eV and atom and averaged over about 0.1 eV, is highest (0.86) at the upper end of that range. Within 1.5 eV of the Fermi level it is lowest (0.26) at −0.50 eV.", "The remaining notes are on the crystal's structure and ground state.", "The magnetic order is undecided, since the lowest states are too close to rank with confidence."]}, "run_times": {"this_property": ["Our DFT code, r²SCAN single point with density of states (18 atoms, 180 k-points, 968-point k-mesh for the density of states, spin-polarised): 5.6 min on 16 vCPUs (Intel Xeon)."]}}